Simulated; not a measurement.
{"formula": "BaSrW2O8", "space_group": "I-4m2", "property": "electronic permittivity and Born charges", "method": {"name": "HSE06 perturbation theory, with the ions held, on the structure from r²SCAN", "program": "dft", "known_error": "In our tests of HSE06 on 19 crystals without moments, the electronic permittivity was typically 2% from the measured one, and at worst 35% too low."}, "notes": ["The indices and the reflectance, at normal incidence, hold well below the gap and above the vibrations, and the polarisability is by Clausius and Mossotti's relation. A single permittivity is a mean over directions, and the single index and the reflectance follow from the mean electronic permittivity. The principal indices are listed lowest first, and the birefringence is their spread.", "Tensors have x along a and y in the plane of a and b, and a Born tensor is that of the atom at its site's listed position, with a row for each direction of the field. An element's sites are numbered in the structure's order.", "The structure's stability wasn't tested in HSE06.", "The values leave out spin–orbit coupling.", "The remaining notes are on the crystal's structure and ground state.", "In a wide-gap oxide of Ti, V, Nb, Ta, Mo or W, the gap in r²SCAN is typically 0 to 15% below the measured edge of absorption, by our tests."], "structure": {"cell": {"a": 7.871, "c": 7.028}, "sites": [["Ba", "2a", 0, 0, 0], ["Sr", "2c", 0, 0.5, 0.25], ["W", "2b", 0, 0, 0.5], ["W", "2d", 0, 0.5, 0.75], ["O", "8i", 0.181, 0, 0.6524], ["O", "8i", 0.3242, 0, 0.0914]], "relaxed_in": "r²SCAN", "starting_structure": "a calculated one from the Alexandria database"}, "values": {"electronic_permittivity": 2.83, "refractive_index": 1.68, "principal_refractive_indices": [1.653, 1.653, 1.74], "birefringence": 0.087, "reflectance_below_the_gap": 0.065, "electronic_polarisability_Å3_per_formula_unit": 19.7, "electronic_permittivity_tensor": [[2.73, 0, 0], [0, 2.73, 0], [0, 0, 3.03]], "born_charges_e": [{"site": "Ba", "mean": 2.93, "tensor": [[2.79, 0, 0], [0, 2.79, 0], [0, 0, 3.21]]}, {"site": "Sr", "mean": 2.79, "tensor": [[2.61, 0, 0], [0, 2.61, 0], [0, 0, 3.13]]}, {"site": "W1", "mean": 3.61, "tensor": [[3.41, 0, 0], [0, 3.41, 0], [0, 0, 4.01]]}, {"site": "W2", "mean": 3.75, "tensor": [[3.52, 0, 0], [0, 3.52, 0], [0, 0, 4.22]]}, {"site": "O1", "mean": -1.61, "tensor": [[-2.3, 0, -0.88], [0, -0.7, 0], [-0.94, 0, -1.84]]}, {"site": "O2", "mean": -1.66, "tensor": [[-2.46, 0, -1.04], [0, -0.71, 0], [-1.06, 0, -1.8]]}]}, "ground_state": {"method": "r²SCAN", "program": "dft", "energy_above_hull_meV_per_atom": 58, "magnetic_order": "none"}, "run_times": {"this_property": ["HSE06 single point (12 atoms, 16 k-points): 10 s on 16 vCPUs (Intel Xeon).", "HSE06 DFPT permittivity and Born charges with their ground state (12 atoms, 16 k-points, further k-points of its own for the field's response): 46 s on 16 vCPUs (Intel Xeon).", "Together these used 15 vCPU-minutes."]}}